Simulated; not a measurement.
{"formula": "CrPt2", "space_group": "I4/mmm", "property": "magnetic ground state among collinear orders", "method": {"name": "r²SCAN", "program": "dft", "known_error": "On metals of V to Ni other than oxides and halides in our tests, it told rightly whether a magnet has a net moment or is an antiferromagnet in 82 of 96, made strong magnets' net moments 14% too large on average, and gave moments to 13 of 22 that have no magnetic order. Its competing phases and elements may have used any of our builds. Put on one zero, their energies agreed within 0.13 meV per atom in nine of ten, but about one magnetic run in fifty ended in another state."}, "notes": ["The moments are spins alone, and a site's is that within a sphere whose radius is about 0.4 of its atom's shortest bond.", "The values with spin–orbit coupling rest on a further run, with no atom moved and the spins started along c. All the others leave it out.", "Plain r²SCAN's moments in the antiferromagnetic metals that we tested were about right where the measured ones are large, but 1 to 2 μB too high where those are about 2 μB or less. Plain r²SCAN also gives moments, small or large, to many metals that have no magnetic order.", "r²SCAN's large moments on Cr made several metals' volumes over 5% too large in our tests."], "caution": "Some of these results are doubtful; see the notes after them.", "structure": {"cell": {"a": 2.745, "c": 11.581}, "sites": [["Cr", "2a", 0, 0, 0], ["Pt", "4e", 0, 0, 0.342]], "relaxed_in": "r²SCAN", "starting_structure": "a calculated one from the Alexandria database"}, "values": {"magnetic_order": "antiferromagnetic", "kind_of_order_is_decided_in_this_method": true, "net_moment_μB_per_formula_unit": 0.0, "site_moments_μB": {"Cr": [2.82, -2.82]}, "with_spin_orbit": {"sizes_of_spin_moments_μB": {"Cr": 2.81}}, "without_it_on_the_same_k_points": {"sizes_of_spin_moments_μB": {"Cr": 2.83}}, "list_of_orders": [{"order": "the ground state's order (spins opposed in all of the Cr–Cr pairs at 2.79 Å and half at 6.02 Å)", "energy_meV_per_magnetic_atom": -354}, {"order": "spins opposed in half of the Cr–Cr pairs at 2.79 Å and 1/4 at 6.02 Å", "energy_meV_per_magnetic_atom": -205}, {"order": "spins opposed in half of the Cr–Cr pairs at 2.79 Å and half at 6.02 Å", "energy_meV_per_magnetic_atom": -198}, {"order": "spins opposed in half of the Cr–Cr pairs at 2.79 Å and 3/4 at 6.02 Å", "energy_meV_per_magnetic_atom": -167}, {"order": "parallel spins", "energy_meV_per_magnetic_atom": 0}]}, "ground_state": {"method": "r²SCAN", "program": "dft", "energy_above_hull_meV_per_atom": 0}, "notes_on_the_results": {"notes": ["By their coarse meshes of k-points, the list's energies can be several meV off.", "Spins are opposed in all of the Cr–Cr pairs at 2.74 Å and in none at 3.88 Å. The spins form alternating (110) layers, 1.9 Å apart.", "This is the lowest state found from seven collinear starts. The list's distances and energies, per Cr, are from rougher runs with fewer k-points, on the structure relaxed from parallel spins. With the two compared states relaxed and with the full k-points, this state lies 382 meV per Cr below parallel spins. The list leaves out further states, from +15.2 up."]}}